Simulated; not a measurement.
{"formula": "LuAg2", "space_group": "I4/mmm", "property": "relaxed structure and ground state", "method": {"name": "OFR2", "program": "VASP 6.6.1", "in_general": "The crystal is relaxed with density functional theory in VASP, a plane-wave PAW code, using OFR2, a meta-GGA functional that takes the density's Laplacian in place of the orbitals' kinetic energy, with spin. DFT starts from a learned potential's guess (PET-MAD or PET-OMat) where that lies near the starting structure, and from the starting structure too where the guess goes far. A few collinear magnetic orders are tried wherever a moment survives, and the relaxation keeps the starting symmetry unless such an order lowers it. All this is at 0 K, for perfectly ordered crystals, without zero-point energy, spin–orbit coupling, a Hubbard U or long-range dispersion forces. VASP gives the energies, forces and stresses, and our own optimiser moves the atoms and the cell, with the stress corrected for the finite cutoff. In our tests 14 of 17 magnets with up to four atoms gave a result, for 4 to 38 core-hours each, and most larger ones hadn't after three hours on 16 CPUs. Its stress missed its energy's slope by enough to move the volumes of elemental H, Mn and Fe by 4 to 5%, and its forces on Zr were noisy by up to 0.08 eV/Å. Two elements that it doesn't take here converged in it to energies that seem too low by over 0.1 eV per atom, and a compound could do the same.", "caveats": ["In our tests this functional took one or more elements, which it isn't run on, to energies that seem too low by over 0.1 eV per atom. A compound could do the same."]}, "values": {"volume_Å3_per_atom": 19.58, "density_g_per_cm3": 11.04, "formation_energy_eV_per_atom": -0.327, "band_gap_eV": 0.0, "magnetic_order": "none"}, "structure": {"cell": {"a": 3.606, "c": 9.035}, "sites": [["Lu", "2a", 0, 0, 0], ["Ag", "4e", 0, 0, 0.3307]], "relaxed_in": "OFR2", "starting_structure": "a calculated one from the Materials Project", "before_relaxation": {"space_group": "I4/mmm", "cell": {"a": 3.638, "c": 9.055}, "sites": [["Lu", "2a", 0, 0, 0], ["Ag", "4e", 0, 0, 0.3316]]}}, "notes_on_the_results": {"notes": ["Relaxed LuAg₂: space group I4/mmm, 3 atoms in the primitive cell, 19.58 Å³ per atom, 11.04 g/cm³", "Neighbours: Lu has 10 Ag (8 at 2.97 and 2 at 2.99 Å) and 4 Lu at 3.61 Å. Ag has 5 Ag (4 at 2.94 and 1 at 3.06 Å) and 5 Lu (4 at 2.97 and 1 at 2.99 Å).", "Formation energy: −0.327 eV per atom, from hcp Lu (space group P6_3/mmc) and fcc Ag (space group Fm-3m).", "Magnetism: no moments. No lower state came from starting with parallel spins.", "Band gap (OFR2): none, so it is a metal. The density of states at the Fermi level, averaged over about 0.1 eV, is 0.34 per eV per atom."]}, "run_times": {"this_calculation": ["VASP, OFR2 single point, 3 runs (3 atoms, light settings): from 77 s (400 k-points) to 2.1 min (400 k-points, spin-polarised) on 4 vCPUs (AMD EPYC), summing to 5.5 min.", "The learned potential PET-OMat, finite-difference Hessian to precondition DFT's relaxation, 2 runs (3 atoms): 8 to 10 s each on 4 vCPUs (AMD EPYC).", "VASP, OFR2 relaxation, 2 runs (3 atoms, 3 steps): 3.8 min (400 k-points) and 11 min (1,944 k-points) on 16 vCPUs (AMD EPYC).", "VASP, OFR2 single point with band energies (3 atoms, 864 k-points, bands at 184 k-points): 3.3 min on 16 vCPUs (AMD EPYC).", "Together these used 5.1 vCPU-hours."]}}